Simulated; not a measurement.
{"formula": "Mn3TiSb2(PO4)6", "space_group": "P1", "property": "refractive index and optical absorption", "method": {"name": "r²SCAN+U by independent particles, moved to HSE06's gap, without excitons, local fields, phonons or spin–orbit coupling", "program": "dft", "known_error": "We have no test on magnets, and in our tests on 54 other crystals with direct gaps over 1.2 eV, it missed the refractive index measured below the gap by 3% on average."}, "notes": ["The onsets share the error of HSE06's gap. In our tests on 44 magnetic insulators of 3d metals, HSE06 missed the measured gap, mostly an edge of absorption, by 0.7 eV on average, and was usually too wide.", "Coordinates of k are in the reciprocal axes of the conventional cell.", "The remaining notes are on the crystal's structure and ground state.", "In our tests on oxides, the gap in r²SCAN with a U missed measured ones by 0.5 eV on average, and was about as often too wide as too narrow.", "r²SCAN+U can choose the wrong magnetic order, or give one to a crystal that really has none.", "With a U, an order of the d orbitals can distort a crystal far more than it really does."], "caution": "Some of these results are doubtful; see the notes after them.", "structure": {"cell": {"a": 8.291, "b": 8.374, "c": 8.959, "alpha": 91.2, "beta": 116.15, "gamma": 118.79}, "sites": [["Mn", "1a", 0, 0, 0], ["Mn", "1a", 0.0623, 0.5074, 0.5502], ["Mn", "1a", 0.7514, 0.7972, 0.5399], ["Ti", "1a", 0.6397, 0.303, 0.9305], ["Sb", "1a", 0.289, 0.1243, 0.4151], ["Sb", "1a", 0.415, 0.6776, 0.0681], ["P", "1a", 0.1403, 0.3963, 0.2451], ["P", "1a", 0.1589, 0.2208, 0.7443], ["P", "1a", 0.5436, 0.8964, 0.7548], ["P", "1a", 0.5743, 0.1175, 0.2395], ["P", "1a", 0.8759, 0.6861, 0.2619], ["P", "1a", 0.9381, 0.6341, 0.811], ["O", "1a", 0.0061, 0.8899, 0.2398], ["O", "1a", 0.0212, 0.0479, 0.5858], ["O", "1a", 0.0497, 0.6671, 0.4011], ["O", "1a", 0.0989, 0.3699, 0.7141], ["O", "1a", 0.1466, 0.1763, 0.9058], ["O", "1a", 0.1609, 0.7095, 0.969], ["O", "1a", 0.1626, 0.2203, 0.2086], ["O", "1a", 0.1832, 0.4127, 0.4283], ["O", "1a", 0.3252, 0.5733, 0.2429], ["O", "1a", 0.3373, 0.721, 0.7289], ["O", "1a", 0.3711, 0.0594, 0.2525], ["O", "1a", 0.3945, 0.311, 0.7916], ["O", "1a", 0.5244, 0.0725, 0.7627], ["O", "1a", 0.5269, 0.1557, 0.064], ["O", "1a", 0.59, 0.9397, 0.2392], ["O", "1a", 0.5935, 0.8768, 0.615], ["O", "1a", 0.7191, 0.6852, 0.3085], ["O", "1a", 0.7193, 0.9327, 0.9417], ["O", "1a", 0.7515, 0.5475, 0.084], ["O", "1a", 0.7684, 0.2864, 0.392], ["O", "1a", 0.7712, 0.4409, 0.806], ["O", "1a", 0.8805, 0.7831, 0.8298], ["O", "1a", 0.9181, 0.6222, 0.6343], ["O", "1a", 0.9234, 0.3406, 0.0993]], "relaxed_in": "r²SCAN+U (U = 1.7 eV on Mn and 1.4 eV on Ti)", "starting_structure": "a calculated one from the Materials Project"}, "values": {"refractive_index_at_long_wavelengths": 1.87, "electronic_permittivity": 3.5, "refractive_index_at_589_nm": 2.12, "refractive_index_at_589_nm_by_polarisation": {"at 42° from b": 1.91, "nearly perpendicular to the bc plane": 1.95, "at 43° from c": 2.46}, "birefringence_at_long_wavelengths": 0.12, "birefringence_at_589_nm": 0.556, "abbe_number": null, "onset_of_direct_absorption_at_1_per_μm_eV": 2.26, "onset_above_band_gap_eV": 0.18, "onset_of_direct_absorption_at_10_per_μm_eV": 2.31, "direct_absorption_at_589_nm_per_μm": 0, "efficiency_of_an_ideal_solar_cell_0.5_μm_thick_by_direct_absorption_percent": 12.8}, "ground_state": {"method": "r²SCAN+U", "program": "dft", "energy_above_hull_meV_per_atom": 68, "magnetic_order": "ferrimagnetic"}, "notes_on_the_results": {"notes": ["Every transition is moved up by 1.46 eV, which makes the least direct gap 2.26 eV, as in HSE06. The band gap in HSE06 is 2.09 eV, and without a phonon or the flip of a spin nothing is absorbed between the two.", "The transition across r²SCAN+U's least direct gap, at a point near k = (0.25, 0.26, 0.23), is weak: its Kane energy 2|p|²/m is 0.29 eV, as a mean over polarisations. No transition at that point up to 3.0 eV higher has a mean Kane energy of 1 eV. But absorption is strong just above that gap, so the transition across the least direct gap doesn't describe the edge.", "The polarisations' onsets lie close together: their spread, from where one reaches 1 per μm to where all do, is 0.06 eV.", "Up to 9 eV, the mean ε₂, smoothed by 0.1 eV, has peaks of 2.8 at 2.4 eV, 0.43 at 3.9 eV, 0.83 at 4.4 eV and 2.8 at 7.7 eV.", "The mean index doesn't rise from 656 nm to 486, where it is 2.00 and 1.35, so it has no Abbe number.", "Sunlight (AM1.5G) offers 12.8 mA/cm² above the band gap of 2.09 eV, of which a film 500 nm thick on a mirror, with no reflection at its front, absorbs 7.8 by direct transitions. With only the radiative loss of a perfect absorber with that gap, a film's efficiency would be 12.8%. That is as uncertain as the absorption near the edge.", "The shift exceeds the gap that it corrects, so the strength of the absorption near the edge is uncertain. Where that absorption is strong, the index is uncertain too, even at long wavelengths. In a magnet one shift for all transitions is crude, and those within an ion's own shell, which colour many such crystals, are missing. If p, d or f levels of Sb form a band edge, spin–orbit coupling mixes them, which can brighten a weak or forbidden transition, though not one that parity forbids.", "The remaining notes are on the crystal's structure and ground state.", "The crystal's relaxation began in space group R3 with 36 atoms in the primitive cell, and didn't keep that symmetry."]}, "run_times": {"this_property": ["HSE06 single point with band energies (36 atoms, 3×3×3 k-mesh, bands at 11 k-points, spin-polarised): 3.0 min on 32 vCPUs (Intel Xeon).", "r²SCAN+U single point with independent-particle optics (36 atoms, 80 k-points, 40-point k-mesh for the optics, 255 bands, k·p interpolation between the k-points, spin-polarised): 7.2 min on 16 vCPUs (Intel Xeon).", "r²SCAN+U single point with independent-particle optics (36 atoms, 80 k-points, 1 k-point for the optics, 66 empty bands, spin-polarised): 6.8 min on 16 vCPUs (Intel Xeon).", "Together these used 5.3 vCPU-hours."]}}